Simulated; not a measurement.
{"formula": "ZnSnSb2", "space_group": "I-42d", "property": "permittivity and refractive index", "units": {}, "notes": ["The starting structure is a calculated one from the Materials Project, with 8 atoms in the primitive cell.", "A method without structure_from relaxed the crystal itself. Its time sums all of its runs on this crystal, with any search of magnetic orders. A method with structure_from starts from that ground state, whose runs its time leaves out, and so does one with relaxed_again_from, which then relaxes the crystal by its own method. Runs on elements and free atoms, which many crystals share, are mostly left out too. Machines differ, so like runs' times can differ severalfold. K-points are counted before symmetry."], "calculated": {"meta-GGAs": [{"method": "r²SCAN+rVV10 with independent particles and r²SCAN+rVV10's gap", "program": "dft", "structure_from": "r²SCAN+rVV10", "calculation": "an absorption spectrum", "qualified_as": {"electronic permittivity": "a mean over directions", "refractive index": "at long wavelengths; a mean over directions", "birefringence": "at long wavelengths; in size"}, "values": {"electronic permittivity": 17.7, "refractive index": 4.21, "birefringence": 0.0568}, "vCPU_hours": 0.32, "longest_run": "r²SCAN+rVV10 single point with independent-particle optics (8 atoms, 147 k-points, 44 empty bands): 4.3 min on 4 vCPUs (AMD EPYC)"}], "hybrid functionals": [{"method": "r²SCAN+rVV10 with independent particles and HSE06's gap", "program": "dft", "structure_from": "r²SCAN+rVV10", "calculation": "an absorption spectrum", "qualified_as": {"electronic permittivity": "a mean over directions", "refractive index": "at long wavelengths; a mean over directions", "birefringence": "at long wavelengths; in size"}, "values": {"electronic permittivity": 15.4, "refractive index": 3.93, "birefringence": 0.0486}, "vCPU_hours": 0.71, "longest_run": "r²SCAN+rVV10 single point with independent-particle optics (8 atoms, 147 k-points, 44 empty bands): 3.4 min on 4 vCPUs (AMD EPYC)"}], "GW and the Bethe–Salpeter equation": [{"method": "r²SCAN+rVV10 with independent particles and G₀W₀'s gap", "program": "dft", "structure_from": "r²SCAN+rVV10", "calculation": "an absorption spectrum", "qualified_as": {"electronic permittivity": "a mean over directions", "refractive index": "at long wavelengths; a mean over directions", "birefringence": "at long wavelengths; in size"}, "notes": ["A shift to G₀W₀'s gap, with no excitons to draw the absorption back down, tends to make the index and its dispersion too low, most where the gap is wide."], "values": {"electronic permittivity": 16.2, "refractive index": 4.03, "birefringence": 0.0513}, "vCPU_hours": 7.2, "longest_run": "G₀W₀@r²SCAN quasiparticle energies with their ground state (8 atoms, 75 k-points, 620 bands, 100 eV screening cutoff): 13 min on 16 vCPUs (Intel Xeon)"}]}, "without_a_value": [{"methods": ["the dielectric response, on r²SCAN+rVV10"], "why": "It ran, and gave no value of this that we count. Its report says: This tool's values are printed only as calculated, and are too unsure to count as results. In r²SCAN+rVV10 the least direct gap is only 0.25 eV, under our limit of 0.3 eV, below which the response to a field may not be converged."}, {"methods": ["a repeat of the dielectric response, on r²SCAN+rVV10", "an absorption spectrum with spin–orbit coupling"], "why": "It ran, and gave no value of this that we count."}, {"methods": ["the dielectric response, on HSE06", "the dielectric response, on HSEsol", "the dielectric response, on PBE0"], "why": "It gave no result. The electrons, or their response, did not reach self-consistency."}, {"methods": ["the dielectric response, on HSE06+D3", "the dielectric response, on r²SCANh", "the electrons' response (functional: hse06)"], "why": "It ran, and gave no value of this that we count. Its report says: This tool's values are printed only as calculated, and are too unsure to count as results. The response to a field didn't converge with the k-points of our usual mesh, and no finer one was run."}, {"methods": ["the dielectric response, on B3LYP"], "why": "Our set-up doesn't run it: A permittivity needs an insulator, and this crystal has no gap, or almost none. That goes by its ground state in B3LYP, whose gap is unsettled, and not by the real crystal."}, {"methods": ["the dielectric response, on r²SCAN0"], "why": "It ran, and gave no value of this that we count. Its report says: This tool's values are printed only as calculated, and are too unsure to count as results. The response to a field didn't converge with the k-points of our usual mesh, nor with those of a finer one."}, {"methods": ["the dielectric response, on LDA"], "why": "Our set-up doesn't run it: A permittivity needs an insulator, and this crystal has no gap, or almost none. That goes by its ground state in LDA, and not by the real crystal."}, {"methods": ["the dielectric response, on PBEsol"], "why": "Our set-up doesn't run it: A permittivity needs an insulator, and this crystal has no gap, or almost none. That goes by its ground state in PBEsol, and not by the real crystal."}, {"methods": ["the dielectric response, on RPBE"], "why": "Our set-up doesn't run it: A permittivity needs an insulator, and this crystal has no gap, or almost none. That goes by its ground state in RPBE, and not by the real crystal."}, {"methods": ["the dielectric response, on revPBE"], "why": "Our set-up doesn't run it: A permittivity needs an insulator, and this crystal has no gap, or almost none. That goes by its ground state in revPBE, and not by the real crystal."}, {"methods": ["the dielectric response, on BLYP"], "why": "Our set-up doesn't run it: A permittivity needs an insulator, and this crystal has no gap, or almost none. That goes by its ground state in BLYP, and not by the real crystal."}, {"methods": ["the dielectric response, on revPBE+D3"], "why": "Our set-up doesn't run it: A permittivity needs an insulator, and this crystal has no gap, or almost none. That goes by its ground state in revPBE+D3, and not by the real crystal."}, {"methods": ["the dielectric response, on r²SCAN"], "why": "It ran, and gave no value of this that we count. Its report says: This tool's values are printed only as calculated, and are too unsure to count as results. In r²SCAN the least direct gap is only 0.18 eV, which is under the limit that we set for relying on the response to a field."}, {"methods": ["the dielectric response, on r²SCAN+D3"], "why": "It ran, and gave no value of this that we count. Its report says: This tool's values are printed only as calculated, and are too unsure to count as results. In r²SCAN+D3 the least direct gap is only 0.27 eV, which is under the limit that we set for relying on the response to a field."}, {"methods": ["the dielectric response, on r²SCAN+D4"], "why": "It ran, and gave no value of this that we count. Its report says: This tool's values are printed only as calculated, and are too unsure to count as results. In r²SCAN+D4 the least direct gap is only 0.24 eV, which is under the limit that we set for relying on the response to a field."}, {"methods": ["the dielectric response, on PBE"], "why": "Our set-up doesn't run it: A permittivity needs an insulator, and this crystal has no gap, or almost none. That goes by its ground state in PBE, and not by the real crystal."}, {"methods": ["the dielectric response, on PBE+D3"], "why": "Our set-up doesn't run it: A permittivity needs an insulator, and this crystal has no gap, or almost none. That goes by its ground state in PBE+D3, and not by the real crystal."}, {"methods": ["the electrons' response (functional: pbesol)"], "why": "It ran, and gave no value of this that we count. Its report says: Electronic permittivity: no result. In PBEsol the crystal has no gap, or almost none, and so no permittivity."}, {"methods": ["the electrons' response (functional: r2scan)"], "why": "It ran, and gave no value of this that we count. Its report says: This tool's values are printed only as calculated, and are too unsure to count as results. In r²SCAN the least direct gap is under 0.3 eV, which is the limit that we set for relying on the response to a field."}]}